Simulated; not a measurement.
{"series": "On ScF₃(100) at its fivefold site, one Sc atom takes one acnac after another", "what_changes": "their number", "about": "These values are gathered from the members' own records, and the series may have further members that aren't given here. A pair of members is compared in the methods that have both. The methods disagree on it if two put it in opposite orders, each by more than any stated margin, and it's otherwise too close to tell if one is within that margin. Signs are counted likewise. A percentage is null where the mean size is within the margin. Agreement between methods doesn't show that they're right.", "quantities": [{"quantity": "the energy to take up the last ligand from its acid, in eV", "methods_and_checks": ["A model of a step in thermal atomic layer etching. Materials and reagents are varied systematically, so this pair needn't be a known or workable etch. Each value is the energy of its equation's right side less the left, so a large positive one is a very unfavourable step. What isn't in square brackets is a gas. Each gas is the one written molecule, though some would condense or form dimers, as those of Al and Ga do strongly. Plane-wave PAW DFT, with no zero-point terms. Learned potentials proposed the structures, r²SCAN+rVV10 converged them, and any other method is a single point on those. RPBE has no dispersion term, so can put a state that dispersion binds, as it does a large adsorbed molecule, far too high. This sort missed our check against the temperatures at which chlorosilanes and TiCl₄ begin to etch fluoride powders, which tests only an order. Over 17 cases, the energy of an atom's whole removal from one flat face in r²SCAN+rVV10 put 28 of 38 like pairs (74%) in the measured order, where the mark was 75% and chance gives 50%. Those cases rest on seven slabs, and no other ligand or sort of surface was tested. With two or more ligands on the atom, one search alone can miss a far lower form. "], "members": [{"member": "1", "note": "[surface] + Hacnac → [Sc with 1 acnac] + HF. acnac is 4-iminopent-2-en-2-olate. Its own record lists a doubt.", "r²SCAN+rVV10": -0.48, "HSE06-D3(BJ)": -0.44, "rev-vdW-DF2": -0.3, "RPBE": 0.46, "ωB97M-V": -0.59}, {"member": "2", "note": "[Sc with 1 acnac] + Hacnac → [Sc with 2 acnac] + HF. acnac is 4-iminopent-2-en-2-olate. By a learned potential, the surface with 2 acnac on its Sc atom and 2 F fewer is metastable by about 0.8 eV. Its own record lists a doubt.", "r²SCAN+rVV10": 0.53, "HSE06-D3(BJ)": 0.65, "rev-vdW-DF2": 0.78, "RPBE": 2.1, "ωB97M-V": 0.45}, {"member": "3", "note": "[Sc with 2 acnac] + Hacnac → [Sc with 3 acnac] + HF. With 3 acnac, the Sc atom has moved 3.1 Å from its site, and is already partly removed. acnac is 4-iminopent-2-en-2-olate. By a learned potential, the surface with 3 acnac on its Sc atom and 3 F fewer is metastable by about 1.7 eV. Its own record lists a doubt.", "r²SCAN+rVV10": 0.85, "HSE06-D3(BJ)": 1.0, "rev-vdW-DF2": 0.92, "RPBE": 2.12, "ωB97M-V": 0.82}], "agreement": {"margin": 0.03, "all methods but RPBE": {"on_each_member's_sign": {"agree": 3, "disagree": 0}, "on_each_pair's_order": {"agree": 3, "disagree": 0}}, "all methods": {"on_each_member's_sign": {"agree": 2, "disagree": 1}, "on_each_pair's_order": {"agree": 2, "disagree": 0, "too_close_to_tell": 1}}, "HSE06-D3(BJ) against r²SCAN+rVV10": {"on_each_member's_sign": {"agree": 3, "disagree": 0}, "on_each_pair's_order": {"agree": 3, "disagree": 0}, "mean_difference": 0.103, "mean_absolute_difference_as_percent_of_the_mean_size": 16.7, "mean_absolute_difference_in_changes_between_members_as_percent_of_their_mean_size": 8.3}, "rev-vdW-DF2 against r²SCAN+rVV10": {"on_each_member's_sign": {"agree": 3, "disagree": 0}, "on_each_pair's_order": {"agree": 3, "disagree": 0}, "mean_difference": 0.167, "mean_absolute_difference_as_percent_of_the_mean_size": 26.9, "mean_absolute_difference_in_changes_between_members_as_percent_of_their_mean_size": 13.5}, "ωB97M-V against r²SCAN+rVV10": {"on_each_member's_sign": {"agree": 3, "disagree": 0}, "on_each_pair's_order": {"agree": 3, "disagree": 0}, "mean_difference": -0.0733, "mean_absolute_difference_as_percent_of_the_mean_size": 11.8, "mean_absolute_difference_in_changes_between_members_as_percent_of_their_mean_size": 6.0}, "RPBE against r²SCAN+rVV10": {"on_each_member's_sign": {"agree": 2, "disagree": 1}, "on_each_pair's_order": {"agree": 2, "disagree": 0, "too_close_to_tell": 1}, "mean_difference": 1.26, "mean_absolute_difference_as_percent_of_the_mean_size": 203.2, "mean_absolute_difference_in_changes_between_members_as_percent_of_their_mean_size": 47.4}}}, {"quantity": "the energy for the atom to leave with its ligands, in eV", "methods_and_checks": ["A model of a step in thermal atomic layer etching. Materials and reagents are varied systematically, so this pair needn't be a known or workable etch. Each value is the energy of its equation's right side less the left, so a large positive one is a very unfavourable step. What isn't in square brackets is a gas. Each gas is the one written molecule, though some would condense or form dimers, as those of Al and Ga do strongly. Plane-wave PAW DFT, with no zero-point terms. Learned potentials proposed the structures, r²SCAN+rVV10 converged them, and any other method is a single point on those. RPBE has no dispersion term, so can put a state that dispersion binds, as it does a large adsorbed molecule, far too high. This sort missed our check against the temperatures at which chlorosilanes and TiCl₄ begin to etch fluoride powders, which tests only an order. Over 17 cases, the energy of an atom's whole removal from one flat face in r²SCAN+rVV10 put 28 of 38 like pairs (74%) in the measured order, where the mark was 75% and chance gives 50%. Those cases rest on seven slabs, and no other ligand or sort of surface was tested. With two or more ligands on the atom, one search alone can miss a far lower form. "], "members": [{"member": "1", "note": "[Sc with 1 acnac] → [vacancy] + ScF₂(acnac). In r²SCAN+rVV10 the vacancy can heal by 0.5 eV. Its own record lists a doubt.", "r²SCAN+rVV10": 4.92, "HSE06-D3(BJ)": 5.32, "rev-vdW-DF2": 4.56, "RPBE": 3.75, "ωB97M-V": 5.03}, {"member": "2", "note": "[Sc with 2 acnac] → [vacancy] + ScF(acnac)₂. By a learned potential, the surface with 2 acnac on its Sc atom and 2 F fewer is metastable by about 0.8 eV. In r²SCAN+rVV10 the vacancy can heal by 0.5 eV. Its own record lists a doubt.", "r²SCAN+rVV10": 4.34, "HSE06-D3(BJ)": 4.59, "rev-vdW-DF2": 3.82, "RPBE": 1.91, "ωB97M-V": 4.48}, {"member": "3", "note": "[Sc with 3 acnac] → [vacancy] + Sc(acnac)₃. With 3 acnac, the Sc atom has moved 3.1 Å from its site, and is already partly removed. By a learned potential, the surface with 3 acnac on its Sc atom and 3 F fewer is metastable by about 1.7 eV. In r²SCAN+rVV10 the vacancy can heal by 0.5 eV. Its own record lists a doubt.", "r²SCAN+rVV10": 3.8, "HSE06-D3(BJ)": 3.88, "rev-vdW-DF2": 3.29, "RPBE": 0.46, "ωB97M-V": 3.88}], "agreement": {"margin": 0.03, "all methods but RPBE": {"on_each_member's_sign": {"agree": 3, "disagree": 0}, "on_each_pair's_order": {"agree": 3, "disagree": 0}}, "all methods": {"on_each_member's_sign": {"agree": 3, "disagree": 0}, "on_each_pair's_order": {"agree": 3, "disagree": 0}}, "HSE06-D3(BJ) against r²SCAN+rVV10": {"on_each_member's_sign": {"agree": 3, "disagree": 0}, "on_each_pair's_order": {"agree": 3, "disagree": 0}, "mean_difference": 0.243, "mean_absolute_difference_as_percent_of_the_mean_size": 5.6, "mean_absolute_difference_in_changes_between_members_as_percent_of_their_mean_size": 28.6}, "rev-vdW-DF2 against r²SCAN+rVV10": {"on_each_member's_sign": {"agree": 3, "disagree": 0}, "on_each_pair's_order": {"agree": 3, "disagree": 0}, "mean_difference": -0.463, "mean_absolute_difference_as_percent_of_the_mean_size": 10.6, "mean_absolute_difference_in_changes_between_members_as_percent_of_their_mean_size": 14.3}, "ωB97M-V against r²SCAN+rVV10": {"on_each_member's_sign": {"agree": 3, "disagree": 0}, "on_each_pair's_order": {"agree": 3, "disagree": 0}, "mean_difference": 0.11, "mean_absolute_difference_as_percent_of_the_mean_size": 2.5, "mean_absolute_difference_in_changes_between_members_as_percent_of_their_mean_size": 5.4}, "RPBE against r²SCAN+rVV10": {"on_each_member's_sign": {"agree": 3, "disagree": 0}, "on_each_pair's_order": {"agree": 3, "disagree": 0}, "mean_difference": -2.31, "mean_absolute_difference_as_percent_of_the_mean_size": 53.1, "mean_absolute_difference_in_changes_between_members_as_percent_of_their_mean_size": 193.7}}}, {"quantity": "the energy of the whole removal from this site, in eV", "methods_and_checks": ["A model of a step in thermal atomic layer etching. Materials and reagents are varied systematically, so this pair needn't be a known or workable etch. Each value is the energy of its equation's right side less the left, so a large positive one is a very unfavourable step. What isn't in square brackets is a gas. Each gas is the one written molecule, though some would condense or form dimers, as those of Al and Ga do strongly. Plane-wave PAW DFT, with no zero-point terms. Learned potentials proposed the structures, r²SCAN+rVV10 converged them, and any other method is a single point on those. RPBE has no dispersion term, so can put a state that dispersion binds, as it does a large adsorbed molecule, far too high. This sort missed our check against the temperatures at which chlorosilanes and TiCl₄ begin to etch fluoride powders, which tests only an order. Over 17 cases, the energy of an atom's whole removal from one flat face in r²SCAN+rVV10 put 28 of 38 like pairs (74%) in the measured order, where the mark was 75% and chance gives 50%. Those cases rest on seven slabs, and no other ligand or sort of surface was tested. With two or more ligands on the atom, one search alone can miss a far lower form. "], "members": [{"member": "1", "note": "[surface] + Hacnac → [vacancy] + ScF₂(acnac) + HF. In r²SCAN+rVV10 the vacancy can heal by 0.5 eV. Its own record lists a doubt.", "r²SCAN+rVV10": 4.44, "HSE06-D3(BJ)": 4.88, "rev-vdW-DF2": 4.26, "RPBE": 4.21, "ωB97M-V": 4.44}, {"member": "2", "note": "[surface] + 2 Hacnac → [vacancy] + ScF(acnac)₂ + 2 HF. In r²SCAN+rVV10 the vacancy can heal by 0.5 eV. Its own record lists a doubt.", "r²SCAN+rVV10": 4.38, "HSE06-D3(BJ)": 4.81, "rev-vdW-DF2": 4.3, "RPBE": 4.46, "ωB97M-V": 4.33}, {"member": "3", "note": "[surface] + 3 Hacnac → [vacancy] + Sc(acnac)₃ + 3 HF. In r²SCAN+rVV10 the vacancy can heal by 0.5 eV. Its own record lists a doubt.", "r²SCAN+rVV10": 4.7, "HSE06-D3(BJ)": 5.09, "rev-vdW-DF2": 4.69, "RPBE": 5.14, "ωB97M-V": 4.56}], "agreement": {"margin": 0.03, "all methods but RPBE": {"on_each_member's_sign": {"agree": 3, "disagree": 0}, "on_each_pair's_order": {"agree": 2, "disagree": 1}}, "all methods": {"on_each_member's_sign": {"agree": 3, "disagree": 0}, "on_each_pair's_order": {"agree": 2, "disagree": 1}}, "HSE06-D3(BJ) against r²SCAN+rVV10": {"on_each_member's_sign": {"agree": 3, "disagree": 0}, "on_each_pair's_order": {"agree": 3, "disagree": 0}, "mean_difference": 0.42, "mean_absolute_difference_as_percent_of_the_mean_size": 9.3, "mean_absolute_difference_in_changes_between_members_as_percent_of_their_mean_size": 15.6}, "rev-vdW-DF2 against r²SCAN+rVV10": {"on_each_member's_sign": {"agree": 3, "disagree": 0}, "on_each_pair's_order": {"agree": 2, "disagree": 1}, "mean_difference": -0.09, "mean_absolute_difference_as_percent_of_the_mean_size": 2.0, "mean_absolute_difference_in_changes_between_members_as_percent_of_their_mean_size": 53.1}, "ωB97M-V against r²SCAN+rVV10": {"on_each_member's_sign": {"agree": 3, "disagree": 0}, "on_each_pair's_order": {"agree": 3, "disagree": 0}, "mean_difference": -0.0633, "mean_absolute_difference_as_percent_of_the_mean_size": 1.4, "mean_absolute_difference_in_changes_between_members_as_percent_of_their_mean_size": 43.8}, "RPBE against r²SCAN+rVV10": {"on_each_member's_sign": {"agree": 3, "disagree": 0}, "on_each_pair's_order": {"agree": 2, "disagree": 1}, "mean_difference": 0.0967, "mean_absolute_difference_as_percent_of_the_mean_size": 5.5, "mean_absolute_difference_in_changes_between_members_as_percent_of_their_mean_size": 209.4}}}, {"quantity": "the energy of the whole removal from the bulk crystal, in eV", "methods_and_checks": ["A model of a step in thermal atomic layer etching. Materials and reagents are varied systematically, so this pair needn't be a known or workable etch. Each value is the energy of its equation's right side less the left, so a large positive one is a very unfavourable step. What isn't in square brackets is a gas. Each gas is the one written molecule, though some would condense or form dimers, as those of Al and Ga do strongly. Plane-wave PAW DFT, with no zero-point terms. Learned potentials proposed the structures, r²SCAN+rVV10 converged them, and any other method is a single point on those. RPBE has no dispersion term, so can put a state that dispersion binds, as it does a large adsorbed molecule, far too high. This sort missed our check against the temperatures at which chlorosilanes and TiCl₄ begin to etch fluoride powders, which tests only an order. Over 17 cases, the energy of an atom's whole removal from one flat face in r²SCAN+rVV10 put 28 of 38 like pairs (74%) in the measured order, where the mark was 75% and chance gives 50%. Those cases rest on seven slabs, and no other ligand or sort of surface was tested. With two or more ligands on the atom, one search alone can miss a far lower form. "], "members": [{"member": "1", "note": "[Sc's share of the crystal] + Hacnac → ScF₂(acnac) + HF. Its own record lists a doubt.", "r²SCAN+rVV10": 3.16, "HSE06-D3(BJ)": 3.05, "rev-vdW-DF2": 2.74, "RPBE": 2.11, "ωB97M-V": 3.14}, {"member": "2", "note": "[Sc's share of the crystal] + 2 Hacnac → ScF(acnac)₂ + 2 HF. Its own record lists a doubt.", "r²SCAN+rVV10": 3.11, "HSE06-D3(BJ)": 2.98, "rev-vdW-DF2": 2.79, "RPBE": 2.37, "ωB97M-V": 3.03}, {"member": "3", "note": "[Sc's share of the crystal] + 3 Hacnac → Sc(acnac)₃ + 3 HF. Its own record lists a doubt.", "r²SCAN+rVV10": 3.42, "HSE06-D3(BJ)": 3.26, "rev-vdW-DF2": 3.18, "RPBE": 3.05, "ωB97M-V": 3.26}], "agreement": {"margin": 0.03, "all methods but RPBE": {"on_each_member's_sign": {"agree": 3, "disagree": 0}, "on_each_pair's_order": {"agree": 2, "disagree": 1}}, "all methods": {"on_each_member's_sign": {"agree": 3, "disagree": 0}, "on_each_pair's_order": {"agree": 2, "disagree": 1}}, "HSE06-D3(BJ) against r²SCAN+rVV10": {"on_each_member's_sign": {"agree": 3, "disagree": 0}, "on_each_pair's_order": {"agree": 3, "disagree": 0}, "mean_difference": -0.133, "mean_absolute_difference_as_percent_of_the_mean_size": 4.1, "mean_absolute_difference_in_changes_between_members_as_percent_of_their_mean_size": 16.1}, "rev-vdW-DF2 against r²SCAN+rVV10": {"on_each_member's_sign": {"agree": 3, "disagree": 0}, "on_each_pair's_order": {"agree": 2, "disagree": 1}, "mean_difference": -0.327, "mean_absolute_difference_as_percent_of_the_mean_size": 10.1, "mean_absolute_difference_in_changes_between_members_as_percent_of_their_mean_size": 58.1}, "ωB97M-V against r²SCAN+rVV10": {"on_each_member's_sign": {"agree": 3, "disagree": 0}, "on_each_pair's_order": {"agree": 3, "disagree": 0}, "mean_difference": -0.0867, "mean_absolute_difference_as_percent_of_the_mean_size": 2.7, "mean_absolute_difference_in_changes_between_members_as_percent_of_their_mean_size": 45.2}, "RPBE against r²SCAN+rVV10": {"on_each_member's_sign": {"agree": 3, "disagree": 0}, "on_each_pair's_order": {"agree": 2, "disagree": 1}, "mean_difference": -0.72, "mean_absolute_difference_as_percent_of_the_mean_size": 22.3, "mean_absolute_difference_in_changes_between_members_as_percent_of_their_mean_size": 219.4}}}]}